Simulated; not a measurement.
{"formula": "Am2Zr7O16", "space_group": "R-3", "property": "Bader charges", "method": {"name": "r²SCAN, with Bader's analysis of the density", "program": "our DFT code", "known_error": "In our tests on over 100 crystals, our DFT code's and VASP's mean charges of an element differed by 0.01 e in the median, and by about 0.3 e at most, in perchlorates, where our DFT code's match a calculation with all the electrons."}, "notes": ["A Bader charge is not an oxidation state: in a salt it's usually smaller, and in an alloy it also counts how the atoms share the space.", "Our own script averages the atoms' charges, and gives any maximum of the density on a bond between two like atoms of a non-metal or metalloid to those atoms.", "The values leave out spin–orbit coupling.", "The remaining notes are on the crystal's structure and ground state.", "Nearly all the compounds of Am from which the hull is built are copies of like elements' compounds, so a missing competing phase is likelier than usual.", "A partly filled 5f shell has several states in r²SCAN, and a calculation can end in one that is up to 0.1 eV per atom above the lowest, with another gap and another ranking of the magnetic orders. In our tests against measurement, r²SCAN bound trivalent americium too weakly, by about 0.8 eV for each Am atom, and tetravalent by 0.4. So it can make americium divalent where it really isn't.", "The ground state's moments on americium are the spins alone, without the orbital moments that spin–orbit coupling brings. In trivalent americium, the usual kind, the orbital moment cancels the spin, so americium may really have no moment.", "r²SCAN puts the filled 5f levels of americium too high and the empty ones too low, so the real gap may be much wider than r²SCAN's, as it was by 1.5 to 2 eV in our tests of three dioxides.", "The ground state's two gaps alone don't show whether spin–orbit coupling has inverted the bands.", "With spin–orbit coupling a gap in r²SCAN is usually too narrow, unless the bands are inverted, so it needn't be nearer the real one than the gap without.", "r²SCAN can choose the wrong magnetic order, or give one to a crystal that really has none."], "caution": "The crystal's structure or ground state is in some doubt; see the notes after the results.", "structure": {"cell": {"a": 6.418, "c": 26.828}, "sites": [["Am", "6c", 0, 0, 0.3335], ["Zr", "3a", 0, 0, 0], ["Zr", "18f", 0.0013, 0.3728, 0.8848], ["O", "6c", 0, 0, 0.2366], ["O", "6c", 0, 0, 0.4275], ["O", "18f", 0.0072, 0.2811, 0.9579], ["O", "18f", 0.0139, 0.2904, 0.1367]], "relaxed_in": "r²SCAN", "starting_structure": "a guess, made by putting other elements into another crystal's structure, with its cell estimated from like compounds, by learned potentials and a fit to DFT's volumes"}, "values": {"mean_charges_e": {"Am": 1.67, "Zr": 2.66, "O": -1.37}, "mean_basin_volumes_Å3": {"Am": 19.8, "Zr": 10.1, "O": 13.0}}, "ground_state": {"method": "r²SCAN", "program": "our DFT code", "energy_above_hull_meV_per_atom": 1, "magnetic_order": "ferromagnetic", "kind_of_order_is_decided_in_this_method": false}, "notes_on_the_results": {"notes": ["The remaining notes are on the crystal's structure and ground state.", "The magnetic order is undecided, since the lowest states are too close to rank with confidence."]}, "run_times": {"this_property": ["Our DFT code, r²SCAN single point with Bader charges (25 atoms, 196 k-points, spin-polarised): 67 s on 16 vCPUs (Intel Xeon)."]}}